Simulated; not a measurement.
{"formula": "CoFeCrO4", "space_group": "P4_1", "property": "orbital make-up of the electronic states", "method": {"name": "r²SCAN+U (U = 2.3 eV on Co, 2.5 eV on Fe and 1 eV on Cr), with Löwdin's projections of the states", "program": "our DFT code", "known_error": "In our tests on eleven compounds of Cr to Ni, VASP's U, which acts on other orbitals than our DFT code's, gave the d states 1 to 9 points more of the valence edge, in one made the lowest empty state another band's, and moved the d states' centre up by up to 0.4 eV and the anion's p down by up to 0.6 in the five where those were compared, while another choice of orbitals often changes a share by 10 to 60% of itself."}, "notes": ["Our DFT code projects the states on free atoms' orbitals, made orthogonal by Löwdin's method, and our own script averages over energy, so counts and shares are approximate.", "A shell's centre is the mean energy of the middle 80% of its filled states, over all its element's atoms, and its marks are the means around their 10% and 90% points. Its count includes its share of the bonds, so a formally empty shell has one too.", "What a shell has below the lowest energy that is counted, as in the 2s bands of N, O and F, is left out, so its count can be short.", "Energies are from the valence-band top, and states are counted down to −12 eV. A shell may have gaps between its marks, so its centre is a mean and needn't be a level. Weight in a distant band can pull a mark far out, and the centre too.", "The U lowers the filled states of the shell that it acts on and raises the empty ones, so these figures depend on its size.", "The shares of the highest filled and the lowest empty state are means over any states that are degenerate with them. Those within 0.3 eV can differ, since a flatter band nearby can outweigh that state.", "The rest of the states lies in shells that aren't named, such as most elements' outer s, or in no orbital, as between the atoms. Most metals' empty p shells aren't projected on, so their neighbours' counts and shares take in part of that weight.", "The remaining notes are on the crystal's structure and ground state.", "In our tests on oxides, the gap in r²SCAN with a U missed measured ones by 0.5 eV on average, and was about as often too wide as too narrow.", "r²SCAN+U can choose the wrong magnetic order, or give one to a crystal that really has none.", "With a U, an order of the d orbitals can distort a crystal far more than it really does."], "caution": "The crystal's structure or ground state is in some doubt; see the notes after the results.", "structure": {"cell": {"a": 5.919, "c": 8.321}, "sites": [["Co", "4a", 0.0001, 0.245, 0], ["Fe", "4a", 0.2533, 0.2545, 0.376], ["Cr", "4a", 0.2476, 0.5004, 0.7514], ["O", "4a", 0.0122, 0.2643, 0.7514], ["O", "4a", 0.0149, 0.7401, 0.7514], ["O", "4a", 0.2598, 0.5152, 0.5128], ["O", "4a", 0.2623, 0.4871, 0.9889]], "relaxed_in": "r²SCAN+U (U = 2.3 eV on Co, 2.5 eV on Fe and 1 eV on Cr)", "starting_structure": "a calculated one from the Open Quantum Materials Database"}, "values": {"filled_shells": {"Co 3d": {"electrons_per_atom": 7.2, "centre_eV": -2.54, "lower_mark_eV": -5.4, "upper_mark_eV": -0.3}, "Fe 3d": {"electrons_per_atom": 5.7, "centre_eV": -5.75, "lower_mark_eV": -7.2, "upper_mark_eV": -1.8}, "Cr 3d": {"electrons_per_atom": 4.1, "centre_eV": -2.28, "lower_mark_eV": -5.7, "upper_mark_eV": -0.3}, "O 2p": {"electrons_per_atom": 5.1, "centre_eV": -3.67, "lower_mark_eV": -6.2, "upper_mark_eV": -1.2}}, "shares_within_0.3_eV_of_the_valence_band_top_percent": {"Co 3d": 39, "O 2p": 35, "Cr 3d": 19, "Fe 3d": 4, "the rest": 2}, "shares_within_0.3_eV_of_the_conduction_band_bottom_percent": {"Fe 3d": 77, "Cr 3d": 12, "O 2p": 7, "the rest": 4}, "shares_of_the_highest_filled_state_percent": {"O 2p": 47, "Cr 3d": 29, "Co 3d": 15, "Fe 3d": 7, "the rest": 3}, "shares_of_the_lowest_empty_state_percent": {"Fe 3d": 78, "Cr 3d": 14, "O 2p": 2, "the rest": 6}, "other_spins_edge_below_the_valence_band_top_eV": 0.12, "other_spins_edge_above_the_conduction_band_bottom_eV": 0.77, "top_and_bottom_have_opposite_spins": false}, "ground_state": {"method": "r²SCAN+U", "program": "our DFT code", "energy_above_hull_meV_per_atom": 11, "magnetic_order": "ferrimagnetic"}, "notes_on_the_results": {"notes": ["The remaining notes are on the crystal's structure and ground state.", "The crystal's structure is within 0.1 Å of space group P4_122.", "The crystal's relaxation began in space group P4_122 with 28 atoms in the primitive cell, and didn't keep that symmetry.", "The electrons with a U may settle in several states, and this is the lowest that a search found in this cell."]}, "run_times": {"this_property": ["Our DFT code, r²SCAN+U single point with density of states (28 atoms, 75 k-points, 700-point k-mesh for the density of states, spin-polarised): 4.7 min on 16 vCPUs (Intel Xeon)."]}}